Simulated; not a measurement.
{"formula": "Zr6RhBi2", "space_group": "P-62m", "property": "surface energy and work function", "of": {"face": "(1 1 -2 0)", "terminations": ["Zr, with 2 Zr at 0.35 Å beneath it as cut", "2 Zr, with RhBi2 at 0.97 Å beneath it as cut"]}, "method": {"name": "r²SCAN on a slab", "program": "dft", "known_error": "In our r²SCAN tests, work functions were 0.2 eV too low on average and up to 0.7 (37 faces of 16 crystals), and five elements' mean surface energies within 21% of measurement; compounds' are untested."}, "notes": ["The surface stress is rough: in our test on one face of a metal, it went from 0.8 to 1.9 N/m with the mesh and the thickness.", "The cut breaks 19.6 Zr–Zr (3.34 to 3.39 Å), 15.7 Zr–Bi (3.06 to 3.08 Å) and 2.0 Zr–Rh (3.19 Å) bonds per nm², for the two new faces together.", "The slab's two sides differ, so its energy and stress are their means, and any pair of numbers is in the order of the terminations.", "The slab is bare and stoichiometric. A learned potential (PET-OMat) chose its cut and starting positions, from which r²SCAN relaxed it, with its middle held. A reconstruction may have been missed, and no other thickness was tried.", "The values leave out spin–orbit coupling."], "values": {"mean_surface_energy_J_per_m2": 1.41, "work_function_eV": [3.73, 3.34], "mean_tensile_surface_stress_averaged_over_directions_N_per_m": 0.4, "outer_atoms_move_out_from_slab_middle_A": [{"Zr": -0.05}, {"Zr": -0.19}]}, "structure": {"cell": {"a": 7.979, "c": 3.684}, "sites": [["Zr", "3f", 0.3995, 0, 0], ["Zr", "3g", 0.7561, 0, 0.5], ["Rh", "1a", 0, 0, 0], ["Bi", "2d", "1/3", "2/3", 0.5]], "relaxed_in": "r²SCAN", "starting_structure": "a calculated one from the Open Quantum Materials Database", "slab": {"atoms": 27, "thickness_A": 12.0, "surface_cell": {"a": 3.68, "b": 13.82, "gamma": 90.0}}}, "ground_state": {"method": "r²SCAN", "program": "dft", "energy_above_hull_meV_per_atom": 0, "magnetic_order": "none"}, "run_times": {"this_property": ["The learned potential PET-OMat, first guess at the structure, which DFT may not use (9 atoms): 12 s on 4 vCPUs (AMD EPYC).", "The learned potential PET-OMat, screening and relaxations of candidate slabs, 3 runs (at most 112 atoms): from 30 s (1 face) to 2.3 min (9 faces) on 16 vCPUs, summing to 3.4 min.", "r²SCAN relaxation in a fixed cell, 3 runs (cell with vacuum): from 19 s (27 atoms, 25 k-points, 5 steps) to 68 s (27 atoms, 30 k-points, 6 steps) on 16 vCPUs, summing to 1.9 min.", "r²SCAN single point, 3 runs (cell with vacuum): from 22 s (18 atoms, 105 k-points) to 38 s (27 atoms, 49 k-points) on 16 vCPUs, summing to 93 s.", "r²SCAN single point, 3 runs (9 atoms): from 66 s (882 k-points) to 3.4 min (1,050 k-points) on 4 vCPUs (Intel Xeon), summing to 7.8 min.", "Together these used 2.4 vCPU-hours.", "These runs were for 3 cuts of its faces together."]}}